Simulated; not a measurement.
{"material": "amorphous Si₃₆N₃₄H₃₀ at 2.530 g/cm³", "family": "covalent amorphous films", "design": {"base": "Si", "second": "N", "second_percent": 34, "third": "H", "third_percent": 30, "fourth": null, "fourth_percent": 0, "packing": 98}, "nominal_atomic_percent": {"H": 30.0, "N": 34.0, "Si": 36.0}, "method": "One cell of this glass, which learned potentials quenched from the melt and DFT then relaxed. One cell's values scatter about the glass's. Springs hindered gas molecules from forming while it was hot, and where there is Si they also hinder any O from bonding to C or H. The density is an input. So fast a quench leaves far more dangling bonds than a real film has, and the composition may really crystallise or unmix. VASP then calculated the cells in r²SCAN+rVV10 at one k-point, without spin. A cell counts as relaxed if no force is over 0.15 eV/Å. A learned potential proposes how the ions follow a strain or a field, and directions in which it slides are pinned. That can leave one cell's modulus a fifth too high. The moduli are Voigt's averages, an upper bound. Neighbours are counted within 0.4 Å of the sum of their covalent radii but not across four-membered rings, and their means are over the atoms other than hydrogen. The mean bond length averages each kind of bond's median, and leaves out bonds to hydrogen. The formation energy is from the elements' crystals and molecules, whose runs had their own cutoff and k-meshes, with no correction. The electrons' responses are plain r²SCAN's. The spectrum is of independent electrons on a finer mesh, with the empty bands raised by HSE06's shift. The index is at 633 nm, from ε∞ in a finite field, with that spectrum's dispersion. A defect's absorption can pull a cell's index below √ε∞.", "check_against_measurements": {"summary": "Against measurements on deposited films, at their measured densities, this method's mean error, and its root-mean-square error in a change, were: Young's modulus 15% high and 31% (9 cases, and 4 with no value); index 31% high and 76% (10 cases, and 7 with no value); dielectric constant κ 4% low and 23% (13 cases, and 1 with no value). Over amorphous materials of all sorts, they were 1% high and 2% for 50 bond lengths, and 1% high and 13% for 53 coordination numbers. The index did no better than predicting no change. No formation energy or thermal conductivity was compared.", "properties": {"Young's modulus": {"bar": "missed, with an error in a change of 31%, against a bar of 22% and 143% for predicting no change", "least_change_taken_as_resolved": "37%"}, "dielectric constant κ": {"bar": "missed, with an error in a change of 23%, against a bar of 15% and 40% for predicting no change", "least_change_taken_as_resolved": "27%"}, "mean bond length": {"bar": "missed, with an error in a change of 2.7% among films, against a bar of 2% and 22% for predicting no change", "least_change_taken_as_resolved": "4%"}, "mean coordination number": {"bar": "missed, with an error in a change of 13% (15% among films), against a bar of 10% and 69% for predicting no change", "least_change_taken_as_resolved": "17%"}}, "failed": {"refractive index": "an error in a change of 76%, against a bar of 3.5% and 18% for predicting no change"}}, "atoms_in_the_cell": {"H": 38, "N": 44, "Si": 46}, "density_g_per_cm3": 2.53, "youngs_modulus_gpa": 142.913, "mean_coordination": 3.533, "mean_bond_length_angstrom": 1.772, "formation_energy_ev_per_atom": -0.618, "pressure_gpa": 4.154, "bulk_modulus_gpa": 99.535, "shear_modulus_gpa": 56.68, "failures": [], "structure_from_the_learned_potential": {"cubic_cell_side_angstrom": 10.851, "positions_angstrom": {"H": [[4.18, 3.156, 2.948], [1.204, 5.731, 9.215], [6.204, 10.721, 2.879], [6.216, 7.619, 6.277], [5.381, 3.957, 1.232], [5.329, 5.918, 1.554], [0.739, 10.248, 10.161], [8.295, 7.271, 6.142], [2.402, 0.357, 2.726], [0.97, 8.086, 9.627], [8.367, 5.927, 9.618], [1.235, 9.394, 3.436], [0.432, 10.028, 5.846], [2.195, 7.435, 4.771], [3.158, 1.77, 4.534], [2.043, 3.57, 10.625], [6.657, 4.682, 5.054], [0.893, 8.05, 0.558], [7.872, 0.516, 1.485], [6.378, 5.908, 3.289], [3.871, 8.666, 5.98], [4.752, 10.561, 4.905], [5.992, 1.661, 1.756], [2.747, 8.669, 2.188], [1.9, 10.816, 5.454], [8.204, 7.057, 4.055], [4.203, 1.151, 3.234], [2.68, 6.848, 9.765], [7.737, 8.946, 2.577], [6.978, 4.184, 9.048], [9.311, 4.835, 6.665], [9.735, 4.791, 8.633], [2.213, 6.117, 0.56], [1.876, 2.727, 2.914], [6.812, 7.552, 1.251], [6.591, 1.99, 3.78], [5.605, 9.75, 7.127], [7.96, 3.292, 5.928]], "N": [[9.042, 4.804, 2.169], [4.877, 5.493, 10.0], [8.397, 2.146, 8.144], [7.055, 9.74, 4.998], [7.38, 7.795, 8.494], [10.332, 9.965, 1.567], [9.667, 9.19, 4.234], [3.489, 6.249, 2.868], [10.285, 3.544, 4.404], [4.557, 10.36, 1.251], [1.966, 7.379, 7.316], [10.097, 7.287, 2.255], [2.117, 4.796, 4.993], [1.771, 2.522, 6.534], [4.479, 3.459, 5.957], [0.123, 2.802, 9.206], [6.973, 7.111, 0.349], [3.032, 4.771, 7.752], [1.012, 1.399, 0.856], [8.985, 0.983, 5.44], [3.859, 0.861, 6.915], [4.624, 7.687, 8.314], [9.03, 9.59, 6.972], [4.594, 6.211, 5.075], [3.888, 2.098, 0.528], [9.356, 0.601, 10.265], [5.269, 8.293, 3.017], [10.851, 0.789, 7.795], [10.575, 5.579, 10.78], [4.696, 0.167, 9.463], [6.365, 1.307, 6.444], [5.819, 5.371, 7.445], [2.625, 9.588, 8.185], [10.018, 7.031, 7.949], [4.441, 8.283, 0.109], [6.725, 1.773, 10.358], [8.791, 3.435, 10.616], [2.362, 1.442, 9.122], [9.373, 8.16, 10.406], [6.929, 9.787, 10.51], [4.944, 2.88, 8.604], [10.538, 6.261, 4.896], [0.926, 5.105, 2.529], [0.083, 0.882, 3.534]], "Si": [[1.382, 1.402, 2.545], [7.614, 2.955, 9.45], [10.688, 10.061, 7.189], [8.671, 7.969, 7.38], [8.731, 4.304, 3.825], [9.782, 1.509, 8.878], [4.11, 7.068, 9.832], [3.4, 8.319, 7.319], [2.184, 2.114, 10.67], [10.778, 10.034, 3.238], [5.813, 10.567, 5.93], [9.723, 1.919, 4.156], [6.176, 5.589, 0.387], [10.789, 0.151, 0.286], [5.449, 4.923, 5.824], [5.076, 1.779, 9.928], [7.74, 0.424, 0.024], [10.155, 4.139, 9.88], [1.154, 2.027, 8.054], [5.182, 9.816, 10.593], [6.057, 7.098, 7.62], [4.135, 8.78, 1.764], [8.686, 10.086, 5.358], [3.986, 3.636, 1.553], [4.652, 4.626, 8.502], [4.673, 1.039, 1.872], [7.651, 8.259, 10.152], [2.482, 5.386, 1.788], [2.969, 6.224, 4.53], [9.664, 6.613, 9.641], [7.956, 1.936, 6.481], [7.722, 2.427, 2.944], [9.624, 7.45, 3.92], [0.562, 4.835, 4.224], [4.99, 2.164, 6.986], [10.396, 5.686, 1.658], [7.892, 3.986, 1.157], [6.586, 9.4, 3.368], [2.618, 1.188, 5.752], [3.341, 0.206, 8.443], [2.808, 3.884, 6.285], [1.629, 5.781, 7.82], [5.105, 6.624, 3.437], [10.433, 5.806, 6.672], [10.371, 8.371, 0.959], [1.133, 8.599, 8.27]]}}, "structure_relaxed_by_dft": {"cubic_cell_side_angstrom": 10.851, "positions_angstrom": {"H": [[4.761, 3.389, 2.664], [1.206, 5.731, 9.257], [6.241, 10.731, 2.807], [6.207, 7.652, 6.286], [5.458, 3.724, 0.446], [5.22, 5.388, 1.576], [0.754, 10.244, 10.194], [8.246, 7.25, 6.195], [2.421, 0.367, 2.724], [0.968, 8.085, 9.706], [8.36, 5.888, 9.604], [1.269, 9.422, 3.473], [0.476, 9.886, 5.925], [2.199, 7.484, 4.789], [3.134, 1.717, 4.518], [2.003, 3.61, 10.622], [6.615, 4.618, 4.983], [0.844, 8.001, 0.578], [7.872, 0.477, 1.498], [6.379, 6.012, 3.198], [3.822, 8.724, 5.961], [4.732, 10.605, 4.883], [5.988, 1.612, 1.684], [2.677, 8.665, 2.164], [1.829, 10.82, 5.538], [8.188, 7.191, 4.19], [4.179, 1.374, 3.197], [2.651, 6.877, 9.786], [7.729, 8.899, 2.563], [6.971, 4.173, 8.991], [9.357, 4.84, 6.698], [9.789, 4.841, 8.643], [2.226, 6.083, 0.54], [2.004, 2.738, 2.882], [7.559, 6.953, 1.261], [6.606, 1.849, 3.703], [5.589, 9.762, 7.088], [7.92, 3.345, 5.94]], "N": [[9.075, 4.743, 2.169], [4.895, 5.566, 9.96], [8.383, 2.118, 8.124], [7.055, 9.779, 4.967], [7.333, 7.776, 8.551], [10.35, 9.955, 1.595], [9.693, 9.228, 4.257], [3.499, 6.283, 2.867], [10.298, 3.567, 4.428], [4.49, 10.386, 1.271], [1.939, 7.411, 7.373], [10.057, 7.261, 2.308], [2.123, 4.823, 5.004], [1.761, 2.535, 6.541], [4.439, 3.462, 5.968], [0.084, 2.801, 9.183], [6.925, 6.989, 0.457], [3.013, 4.792, 7.764], [0.996, 1.421, 0.867], [8.984, 1.009, 5.429], [3.829, 0.874, 6.932], [4.587, 7.719, 8.294], [9.015, 9.592, 6.984], [4.589, 6.22, 5.073], [3.859, 2.11, 0.52], [9.352, 0.578, 10.267], [5.21, 8.364, 3.056], [10.846, 0.771, 7.79], [10.561, 5.565, 10.804], [4.673, 0.169, 9.477], [6.344, 1.324, 6.441], [5.789, 5.376, 7.422], [2.582, 9.622, 8.197], [10.005, 7.058, 7.971], [4.436, 8.29, 0.129], [6.722, 1.733, 10.32], [8.769, 3.423, 10.578], [2.339, 1.467, 9.132], [9.296, 8.091, 10.486], [6.894, 9.756, 10.539], [4.927, 2.897, 8.613], [10.618, 6.336, 4.955], [0.968, 5.128, 2.548], [0.12, 0.92, 3.552]], "Si": [[1.411, 1.429, 2.552], [7.594, 2.932, 9.42], [10.675, 10.029, 7.234], [8.625, 7.978, 7.422], [8.628, 4.473, 3.963], [9.76, 1.488, 8.87], [4.084, 7.113, 9.823], [3.361, 8.366, 7.306], [2.163, 2.144, 10.678], [10.808, 10.064, 3.271], [5.813, 10.59, 5.897], [9.714, 1.977, 4.117], [6.161, 5.439, 0.375], [10.785, 0.15, 0.31], [5.438, 4.905, 5.795], [5.064, 1.784, 9.933], [7.732, 0.395, 0.043], [10.145, 4.135, 9.89], [1.128, 2.034, 8.051], [5.153, 9.831, 10.623], [6.027, 7.1, 7.624], [4.081, 8.804, 1.787], [8.684, 10.117, 5.354], [4.227, 3.778, 1.326], [4.632, 4.645, 8.496], [4.643, 1.088, 1.849], [7.57, 8.192, 10.239], [2.521, 5.383, 1.793], [2.954, 6.26, 4.533], [9.651, 6.577, 9.647], [7.945, 1.961, 6.453], [7.747, 2.483, 3.006], [9.618, 7.461, 3.986], [0.552, 4.844, 4.247], [4.965, 2.171, 6.989], [10.397, 5.655, 1.688], [7.953, 3.913, 1.198], [6.587, 9.416, 3.335], [2.587, 1.185, 5.765], [3.319, 0.23, 8.461], [2.784, 3.9, 6.292], [1.619, 5.806, 7.857], [5.098, 6.691, 3.462], [10.439, 5.848, 6.682], [10.331, 8.342, 1.013], [1.126, 8.61, 8.357]]}}, "run_times": ["melt and quenches on learned NEPs in LAMMPS, and an anneal on PET-MAD-S 1.6, 6 runs (125 to 128 atoms): 4,061 to 9,654 s each on 4 vCPUs (AMD EPYC, Intel Xeon).", "r²SCAN+rVV10 relaxation in VASP, 6 runs (125 to 128 atoms): 672 to 2,228 s each on 16 vCPUs (AMD EPYC, Intel Xeon).", "r²SCAN response to a field in VASP, 4 runs (125 to 128 atoms): 443 to 1,374 s each on 16 vCPUs (AMD EPYC, Intel Xeon).", "r²SCAN+rVV10 force constants in VASP, 4 runs (125 to 128 atoms): 523 to 837 s each on 16 vCPUs (AMD EPYC, Intel Xeon).", "r²SCAN+rVV10 elastic constants in VASP, 6 runs (125 to 128 atoms): 887 to 1,952 s each on 16 vCPUs (AMD EPYC, Intel Xeon).", "HSE06 levels in VASP, 4 runs (125 to 128 atoms): 99 to 125 s each on 16 vCPUs (AMD EPYC, Intel Xeon).", "r²SCAN optical spectrum in VASP, 4 runs (125 to 128 atoms): 357 to 787 s each on 16 vCPUs (AMD EPYC, Intel Xeon)."]}